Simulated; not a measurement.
{"property": "adsorption energy", "adsorbate": "SiHMe3", "adsorbate_name": "trimethylsilane", "adsorbate_formula": "C3H10Si", "surface": "bare Ir(111)", "series": ["Adsorption of trimethylsilyl compounds, Me3SiX, on bare Ir(111), changing the group X", "Adsorption of the methylsilanes on bare Ir(111), changing the number of methyl groups", "Adsorption of SiHMe3 on the close-packed faces of bare metals, changing the metal"], "definition": "The energy of the slab with one adsorbate, less those of the relaxed clean slab and the free adsorbate, so that a negative one means binding. It has no zero-point, thermal or spin–orbit term.", "method": "Plane-wave PAW DFT, with a dipole correction and Gaussian smearing of 0.2 eV, extrapolated to none. r²SCAN+rVV10 relaxed the slabs at a cutoff of 570 eV with a shifted 2×2 mesh, and their energies are single points with a shifted 3×3 mesh. rev-vdW-DF2 and vdW-DF2 each relaxed the lowest structure and its references again, with no search of its own (so a looser form may be lower in it) and with the slab scaled to its own lattice, at 510 eV (570 for vdW-DF2). The free adsorbate is in a box, at Γ with 0.01 eV of smearing, relaxed from a conformer that the learned potential OrbMol chose. The DFT code's cutoffs are the middle of a smooth edge, and its single points have its search for lower electronic states. The slab's runs have no spin.", "slab": "The slab was cut from the bulk crystal, with 4 atomic layers. The lowest 2 are held at the bulk's places. Its cell has 64 Ir, and one adsorbate on one side, which is 0.98 per nm².", "search": "The learned potential PET-MAD with D3 and another learned potential proposed poses from 240 starts and 48 further moves. DFT took a few steps in 11 trials, and went on to relax 7. The search was for the whole molecule, and didn't look for its reactions, whose products may lie much lower. Starts were put in contact, so a barrier may lie between the gas and a structure here.", "known_errors": "Against 16 measured energies of NH₃ and small organic molecules on Cu, Ag, Au and Pt, r²SCAN+rVV10 failed our check. It missed them by 0.22 eV on average (31% of their mean), always binding too strongly, and changes between like cases by 0.22 eV (42%). The other methods' errors in the energies were 11% in rev-vdW-DF2, 34% in vdW-DF2 and 55% in RPBE (4 cases). None of those adsorbates had Si. Against the RPA on its own structures, on Cu, Ru, Mo and TiN, r²SCAN+rVV10 bound molecules more strongly by 0.42 eV on average (44%, in 38 cases), and atoms and radicals by 0.45 eV (12%, in 17). rev-vdW-DF2 did so by 21% and 13%. In 70 random cases, two searches that were at least as thorough as this one differed by over 0.05 eV in five (by up to 1.2 eV, or about 50%), and in a sixth only one of them found a minimum with the molecule whole. So a lower structure is missed in a few per cent or more. In 25 cases, 1.3 to 2 times the area moved the energy by 0.02 eV on average (1%), and 0.19 at most. On ten metallic faces two more held layers moved CO's and O's energies by 0.06 eV on average (2%), and by 0.13 at most. ", "adsorption_energy_eV": {"r²SCAN+rVV10": -0.54, "rev-vdW-DF2": -0.42, "vdW-DF2": -0.39}, "lower_product_from_another_start": {"about": "So in r²SCAN+rVV10 the whole adsorbate is at best metastable. The barrier to this wasn't calculated and may be high, and other products may lie lower.", "binding": "It is split into C3H9Si (bonded to the surface's Ir) and H (bonded to the surface's Ir). Within the adsorbate 1 Si–H bond opened."}, "log10_of_the_desorption_rate_per_s": {"about": "Only an estimate, which takes the binding energy for the barrier. Its prefactor of 1e16 per second is assumed, and could be off by two or three powers of ten. Each 0.1 eV of error in the energy is about another, and r²SCAN+rVV10 mostly binds too strongly, so the true rate is probably higher, and may lie outside the range. A reaction may come first.", "150 °C": {"r²SCAN+rVV10": 10, "range_over_the_functionals": [10, 11]}, "300 °C": {"r²SCAN+rVV10": 11, "range_over_the_functionals": [11, 13]}}, "in_r²SCAN+rVV10": {"geometry": {"about": "A bond here is a distance within 0.4 Å of the sum of two covalent radii, or 0.3 Å with H.", "binding": "No atom of it is within bonding distance of the surface, and it has no ordinary hydrogen bond.", "pair_that_comes_nearest_to_a_bond_ang": {"adsorbate H to surface Ir": 2.45}, "height_of_its_lowest_C_over_the_outermost_Ir_ang": 3.55, "its_most_changed_bonds_free_and_adsorbed_ang": {"C–H": [[1.093, 1.104], [1.093, 1.104], [1.093, 1.104], [1.092, 1.092]]}, "largest_move_in_the_slab_but_for_H_ang": {"Ir": 0.01}, "shortest_distance_to_its_periodic_images_ang": 5.94}, "parts_of_the_energy_eV": {"straining_the_slab": 0.0, "straining_the_adsorbate": 0.01, "between_its_periodic_images_without_the_slab": 0.0, "joining_the_two_in_those_shapes": -0.55}, "rVV10's_term_within_the_whole_eV": -0.42, "bader_charges_e": {"net_on_the_adsorbate's_atoms": 0.01}, "dipole_of_the_free_adsorbate_debye": 0.62, "work_function_clean_and_covered_eV": [5.63, 5.37], "d_band_centre_of_the_clean_site_from_the_fermi_level_eV": {"Ir": -2.32}, "structure": {"about": "In Å, from the slab's nearest atom, with z along the outward normal.", "cell_ang": [[10.844, 0.0, 0.0], [-5.422, 9.391, 0.0], [0.0, 0.0, 28.0]], "adsorbate": ["Si 1.36 -0.77 4.17", "H 1.36 -0.76 5.66", "C 2.89 0.09 3.55", "H 2.94 1.14 3.85", "H 2.89 0.08 2.44", "H 3.81 -0.41 3.86", "C -0.16 0.12 3.55", "H -0.18 1.17 3.84", "H -1.09 -0.35 3.87", "H -0.16 0.11 2.44", "C 1.34 -2.54 3.56", "H 0.44 -3.08 3.88", "H 1.34 -2.54 2.46", "H 2.22 -3.10 3.88"], "nearest_atoms_of_the_slab": ["Ir 0.00 0.00 0.00", "Ir 2.72 0.00 0.00", "Ir 1.36 -2.35 0.00", "Ir 5.43 0.00 -0.01", "Ir -1.35 2.35 -0.01", "Ir -2.71 0.00 -0.01", "Ir 0.00 -4.70 -0.01", "Ir 4.07 2.35 -0.01", "Ir 2.72 -4.70 -0.01", "Ir 4.07 -2.35 -0.01", "Ir 1.36 2.35 -0.01", "Ir -1.36 -2.35 -0.01"]}}, "as_the_other_functionals_relaxed_it": {"rev-vdW-DF2": {"lattice_longer_by_percent": 0.6, "distance_from_its_H_to_Ir_ang": 2.5}, "vdW-DF2": {"lattice_longer_by_percent": 4.0, "distance_from_its_H_to_Ir_ang": 2.81}}, "orbital_levels_from_the_vacuum_eV": {"about": "An empty level within 1.2 eV of the vacuum is left out.", "r²SCAN+rVV10": {"free_adsorbate": {"highest_filled": -7.49}}}, "runs_below": "They are those on the slab with its adsorbate, and any that ran out of memory. The references' had like inputs, and are left out with their warnings. The first steps were stopped after six on purpose, which the DFT code can call a failure.", "run_times": ["relaxations with a learned potential, and not DFT (78 atoms): 20 s on one shared H100.", "search for poses with the learned potential PET-MAD-S 1.6.0 and D3 (78 atoms): 746 s on 16 vCPUs (Intel Xeon).", "r²SCAN+rVV10 first steps from several poses in the DFT code, 4 runs (78 atoms): 443 to 1,882 s each on 8 vCPUs (Intel Xeon).", "r²SCAN+rVV10 relaxation, 6 runs (78 atoms): 436 to 770 s each on 8 vCPUs (AMD EPYC, Intel Xeon).", "r²SCAN+rVV10 single point, 2 runs (78 atoms): 393 to 486 s each on 8 vCPUs (AMD EPYC).", "rev-vdW-DF2 relaxation, 2 runs (78 atoms): 133 to 146 s each on 8 vCPUs (AMD EPYC).", "rev-vdW-DF2 single point, 2 runs (78 atoms): 106 to 245 s each on 8 vCPUs (AMD EPYC, Intel Xeon).", "vdW-DF2 relaxation, 2 runs (78 atoms): 162 to 1,019 s each on 8 vCPUs (AMD EPYC).", "vdW-DF2 single point, 2 runs (78 atoms): 172 to 177 s each on 8 vCPUs (AMD EPYC, Intel Xeon)."]}